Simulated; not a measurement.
{"formula": "FeF3", "space_group": "R-3", "property": "relaxed structure and formation energy", "method": {"name": "r²SCAN+U+rVV10 (U = 2.5 eV on Fe)", "program": "dft", "known_error": "On oxides and halides with a U in our tests, it missed measured formation enthalpies by 0.03 eV per atom and volumes by 2% on average; but in 131 F-rich crystals, r²SCAN+rVV10, mostly without a U, made every volume smaller than the measured one, by 6% on average. Its competing phases and elements may have used any of our builds. Put on one zero, their energies agreed within 0.13 meV per atom in nine of ten, but about one magnetic run in fifty ended in another state."}, "notes": ["The hull is built from a list of measured and predicted phases of these elements, in the same method. Most of those were relaxed by a learned potential and then loosely by DFT, which in a few left the potential's cell as it was.", "The energies of the metals with a U, and of O₂, F₂ and Cl₂, each have a shift that is fitted to measured formation enthalpies.", "In our tests on fluorides of Cr and Co, the method favoured the metal's higher valence by about 0.2 eV per metal atom, which bears on the energy above the hull.", "The formation energy is relative to Fe's fitted energy and F₂'s fitted energy.", "In our tests on five chlorides and bromides, the gap in r²SCAN with a U was up to 1.5 eV too narrow. We have tested no fluoride, whose gap may be several eV too narrow.", "r²SCAN+U+rVV10 can choose the wrong magnetic order, or give one to a crystal that really has none."], "structure": {"cell": {"a": 5.261, "c": 13.328}, "sites": [["Fe", "6c", 0, 0, 0.1681], ["F", "18f", 0.0015, 0.3775, 0.5773]], "relaxed_in": "r²SCAN+U+rVV10 (U = 2.5 eV on Fe)", "before_relaxation": {"source": "a calculated one from the Open Quantum Materials Database", "space_group": "R-3", "cell": {"a": 5.081, "c": 12.586}, "sites": [["Fe", "6c", 0, 0, 0.1686], ["F", "18f", 0.0011, 0.3582, 0.5833]]}}, "values": {"formation_energy_eV_per_atom": -2.511, "energy_above_hull_meV_per_atom": 124, "band_gap_eV": 3.84, "gap_is_direct": true, "least_direct_gap_eV": 3.84, "density_g_per_cm3": 3.52, "volume_Å3_per_atom": 13.31, "magnetic_order": "antiferromagnetic", "kind_of_order_is_decided_in_this_method": true, "net_moment_μB_per_formula_unit": 0.0, "dimensions_of_bonding": 2, "is_polar": false, "nearest_neighbours_Å": {"Fe–F": 1.94}, "neighbours": {"Fe": "6 F (3 at 1.94 and 3 at 1.95 Å) [FeF₆ octahedron, angles 77 to 95°]", "F": "2 Fe at 1.94 and 1.95 Å (103° apart)"}, "shortest_distances_of_other_pairs_Å": {"Fe–Fe": 3.04}, "lowest_mixture_of_other_formulas": [{"formula": "Fe2F7", "space_group": "P2_1", "share_of_atoms": 0.75, "formation_energy_eV_per_atom": -2.299, "structure_is_by_analogy": true}, {"formula": "FeF2", "space_group": "P4_2/mnm", "share_of_atoms": 0.25, "formation_energy_eV_per_atom": -2.537, "structure_is_from": "the Materials Project"}], "energy_above_that_mixture_meV_per_atom": -153}, "measured": ["Measured on FeF3 (D0_12, R-3c): density 3.52 g/cm³.", "Measured on FeF3 (hexagonal): density 3.52 g/cm³.", "Measured on FeF3 (D0_12, R-3c): formation enthalpy -1041.8 kJ/mol (298 K).", "Measured on FeF3 (R-3c): formation enthalpy -1041.8 kJ/mol (powder, 298.15 K, gas equilibrium measurements).", "Measured on FeF3 (R-3c): formation enthalpy -1042 kJ/mol (298 K).", "Measured on FeF3 (R-3c): volume 12.98 Å³/atom (diffraction)."], "notes_on_the_results": {"notes": ["DFT reaches this structure both by itself and after a learned potential has taken the relaxation's first steps. No distortion of lower symmetry was looked for, except any that an order of spins or orbitals brings, so the crystal may be unstable against one.", "Through its 6 F, Fe shares edges with 3 Fe.", "The strongest bonds, judged by their lengths, form layers, and the shortest contact between those is F–F at 2.89 Å.", "The crystal lies 124 meV per atom above another structure of this formula, a measured one (COD 1000476) in space group R-3c. That structure has a formation energy of −2.635 eV per atom and 12.0 Å³ per atom, and is listed with 8 atoms in its primitive cell. On its own mesh of k-points, that structure's gap is 4.1 eV in r²SCAN+U+rVV10 (a full calculation may find another magnetic order, and a gap that differs by about 1 eV).", "Occupations of the d shells' natural orbitals, out of 1 for each spin, with U = 2.5 eV on Fe: Fe, majority 0.99 × 5 and minority 0.21 × 2, 0.08 × 2, 0.07.", "The band gap is direct, at a point near k = (0, 0, 0.49). The conduction bands are as low at the zone-boundary point k = (0, 0, 1.5), to within 0.01 eV. Here k is in the reciprocal axes of the conventional cell."]}, "run_times": {"relaxation_and_ground_state": ["The learned potential PET-OMat, first guess at the structure, which DFT may not use (8 atoms): 6 s on 4 vCPUs (AMD EPYC).", "r²SCAN+U+rVV10 single point, 9 runs (spin-polarised): from 6 s (8 atoms, 98 k-points, light settings) to 15 s (16 atoms, 49 k-points, light settings) on 4 vCPUs (Intel Xeon), summing to 1.7 min.", "r²SCAN+U+rVV10 single point, 4 runs (16 atoms, spin-polarised, light settings): from 4 s (54 k-points) to 7 s (64 k-points) on 16 vCPUs, summing to 24 s.", "r²SCAN+U+rVV10 relaxation, 5 runs (8 atoms, spin-polarised): from 7 s (98 k-points, 2 steps) to 16 s (98 k-points, 8 steps) on 16 vCPUs (Intel Xeon), summing to 59 s.", "r²SCAN+U+rVV10 relaxation (8 atoms, 4×4×4 k-mesh, spin-polarised, 6 steps): 18 s on 4 vCPUs (Intel Xeon).", "r²SCAN+U+rVV10 single point (8 atoms, 98 k-points, light settings): 8 s on 4 vCPUs (Intel Xeon).", "r²SCAN+U+rVV10 single point with band energies, 2 runs (8 atoms, 7×7×7 k-mesh, spin-polarised): 10 s (bands at 11 k-points) and 14 s (bands at 92 k-points) on 16 vCPUs (Intel Xeon).", "Together these used 37 vCPU-minutes."]}}